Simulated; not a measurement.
{"formula": "CaIn2SnCl6", "space_group": "R3", "property": "Mössbauer parameters", "of": {"nucleus": "119Sn"}, "method": {"name": "r²SCAN+rVV10", "program": "dft", "known_error": "In our tests its isomer shifts missed 27 measured ones by 0.12 mm/s on average, and its splittings were typically a quarter off, and too large for tin(II)."}, "notes": ["The parameters are for atoms at rest. Velocities are for the γ ray of 23.87 keV. The splitting has the sign of eQVzz, for the excited level's tabulated quadrupole moment Q of −132 mb (Stone, IAEA, INDC(NDS)-0833, 2021).", "The isomer shift is against CaSnO₃ or SnO₂, from the density at the nucleus by a straight line that is fitted to the measured shifts of 27 sites. How well it ranks similar crystals hasn't been tested.", "Spin–orbit coupling is left out, which can move the gradients at and beside In and Sn. In our tests it moved some heavy elements' by next to nothing, and Bi's in Bi₂Se₃ by over half.", "The remaining notes are on the crystal's structure and ground state.", "The gap of a halide in r²SCAN+rVV10 is typically 25 to 35% too narrow, by our tests."], "structure": {"cell": {"a": 7.736, "c": 17.038}, "sites": [["Ca", "3a", 0, 0, 0], ["In", "3a", 0, 0, 0.2366], ["In", "3a", 0, 0, 0.7373], ["Sn", "3a", 0, 0, 0.4959], ["Cl", "9b", 0.0222, 0.5907, 0.2631], ["Cl", "9b", 0.0521, 0.4234, 0.7716]], "relaxed_in": "r²SCAN+rVV10", "starting_structure": "a calculated one from the Alexandria database"}, "values": {"sites": {"Sn": {"isomer_shift_mm_per_s": 4.28, "quadrupole_splitting_mm_per_s": -0.06, "Vzz_1e21_V_per_m2": 0.7, "asymmetry": 0, "Vzz_axis": "along c"}}}, "ground_state": {"method": "r²SCAN+rVV10", "program": "dft", "energy_above_hull_meV_per_atom": 73, "magnetic_order": "none"}, "notes_on_the_results": {"notes": ["By Löwdin's projections, Sn's valence shell holds 1.93 s and 1.30 p electrons, of which the p orbital along the axis of Vzz holds 0.42 electrons, and the two across it 0.44 each on average. These counts move charge from anions to cations, so they compare only between sites with like neighbours, and to about 0.03 electron. In our tests an imbalance of under 0.2 electron followed the gradient poorly. In a few test crystals an s electron was worth about +3.6 mm/s of shift, and a p electron −0.4."]}, "run_times": {"this_property": ["r²SCAN+rVV10 single point with electric field gradients (10 atoms, 5×5×5 k-mesh): 40 s on 4 vCPUs (Intel Xeon).", "r²SCAN+rVV10 single point (10 atoms, 5×5×5 k-mesh): 35 s on 4 vCPUs (Intel Xeon).", "Together these used 5.0 vCPU-minutes."]}}